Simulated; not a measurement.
{"series": "Core levels after adsorption of EtCOOH on bare silicides and aluminides", "what_changes": "the compound", "about": "These values are gathered from the members' own records, and the series may have further members that aren't given here. A pair of members is compared in the methods that have both. The methods disagree on it if two put it in opposite orders, each by more than any stated margin, and it's otherwise too close to tell if one is within that margin. Signs are counted likewise. A percentage is null where the mean size is within the margin. Agreement between methods doesn't show that they're right.", "quantities": [{"quantity": "O 1s binding energy from the Fermi level, in eV", "methods_and_checks": ["Plane-wave PAW DFT in VASP 6.6.1, as the difference of total energies with and without a core hole, corrected on a surface for the hole's periodic images. Each functional takes the same structure, which r²SCAN+rVV10 in our DFT code relaxed, mostly from a learned potential's proposal. Each element's binding energies are tied to one measured line, so the functionals' agreement on their size shows little, and it's their changes between members that test them. The runs have a frozen core, and on our test molecules r²SCAN's 2p shifts of Al, Si, P and S were on average 6 to 7% larger than all-electron PySCF's, by up to 0.6 eV, and some metals' were off by as large a share or more. A small shift whose initial- and final-state parts nearly cancel can be off by a larger one. A member with unlike atoms of an element gives the sort that its note names. Unless the quantity names an element, that atom can be of another element from one member to the next, as the one that binds comes first. Outside metals each face has its own zero, its vacuum level, so a change of binding energy between faces includes that of their potentials, and spectra wouldn't show it as it stands. Members can differ in their site and coverage, and their own records have the known errors."], "members": [{"member": "bare C54-TiSi₂(001)", "note": "1s of O in EtCOOH, bonded to C, and to Si and Ti of the surface; its sort is unchecked against measurements", "r²SCAN": 532.09, "RPBE": 532.01, "PBEsol": 532.19}, {"member": "bare CoSi₂(111), ending in a Si–Co–Si trilayer", "note": "1s of O in EtCOOH, bonded to C, and to Si of the surface; its sort is unchecked against measurements", "r²SCAN": 533.14, "RPBE": 532.99, "PBEsol": 533.13}, {"member": "bare NiSi(010), in the setting Pnma, whose b is the shortest axis", "note": "1s of O in EtCOOH, bonded to C, and to Si of the surface; its sort is unchecked against measurements", "r²SCAN": 531.35, "RPBE": 531.34, "PBEsol": 531.49}, {"member": "bare NiAl(110)", "note": "1s of O in EtCOOH, bonded to C, and to Al of the surface; its sort is unchecked against measurements", "r²SCAN": 532.79, "RPBE": 532.62, "PBEsol": 532.76}, {"member": "bare RuAl(110)", "note": "1s of O in EtCOOH, bonded to C, and to Al and Ru of the surface; its sort is unchecked against measurements", "r²SCAN": 531.37, "RPBE": 531.37, "PBEsol": 531.55}], "agreement": {"margin": 0.1, "all methods": {"on_each_member's_sign": {"agree": 5, "disagree": 0}, "on_each_pair's_order": {"agree": 9, "disagree": 0, "too_close_to_tell": 1}}, "RPBE against r²SCAN": {"on_each_member's_sign": {"agree": 5, "disagree": 0}, "on_each_pair's_order": {"agree": 9, "disagree": 0, "too_close_to_tell": 1}, "mean_difference": -0.082, "mean_absolute_difference_as_percent_of_the_mean_size": 0.0, "mean_absolute_difference_in_changes_between_members_as_percent_of_their_mean_size": 9.6}, "PBEsol against r²SCAN": {"on_each_member's_sign": {"agree": 5, "disagree": 0}, "on_each_pair's_order": {"agree": 9, "disagree": 0, "too_close_to_tell": 1}, "mean_difference": 0.076, "mean_absolute_difference_as_percent_of_the_mean_size": 0.0, "mean_absolute_difference_in_changes_between_members_as_percent_of_their_mean_size": 11.4}}}, {"quantity": "shift from free EtCOOH's O bonded to C, in eV", "methods_and_checks": ["Plane-wave PAW DFT in VASP 6.6.1, as the difference of total energies with and without a core hole, corrected on a surface for the hole's periodic images. Each functional takes the same structure, which r²SCAN+rVV10 in our DFT code relaxed, mostly from a learned potential's proposal. Each element's binding energies are tied to one measured line, so the functionals' agreement on their size shows little, and it's their changes between members that test them. The runs have a frozen core, and on our test molecules r²SCAN's 2p shifts of Al, Si, P and S were on average 6 to 7% larger than all-electron PySCF's, by up to 0.6 eV, and some metals' were off by as large a share or more. A small shift whose initial- and final-state parts nearly cancel can be off by a larger one. A member with unlike atoms of an element gives the sort that its note names. Unless the quantity names an element, that atom can be of another element from one member to the next, as the one that binds comes first. Outside metals each face has its own zero, its vacuum level, so a change of binding energy between faces includes that of their potentials, and spectra wouldn't show it as it stands. Members can differ in their site and coverage, and their own records have the known errors."], "members": [{"member": "bare C54-TiSi₂(001)", "note": "1s of O in EtCOOH, bonded to C, and to Si and Ti of the surface; counted from free EtCOOH's O bonded to C; its sort is unchecked against measurements", "RPBE": -2.28, "PBEsol": -2.09}, {"member": "bare CoSi₂(111), ending in a Si–Co–Si trilayer", "note": "1s of O in EtCOOH, bonded to C, and to Si of the surface; counted from free EtCOOH's O bonded to C; its sort is unchecked against measurements", "r²SCAN": 0.38, "RPBE": 0.1, "PBEsol": 0.2}, {"member": "bare NiSi(010), in the setting Pnma, whose b is the shortest axis", "note": "1s of O in EtCOOH, bonded to C, and to Si of the surface; counted from free EtCOOH's O bonded to C; its sort is unchecked against measurements", "RPBE": -2.07, "PBEsol": -1.91}, {"member": "bare NiAl(110)", "note": "1s of O in EtCOOH, bonded to C, and to Al of the surface; counted from free EtCOOH's O bonded to C; its sort is unchecked against measurements", "r²SCAN": -0.45, "RPBE": -0.72, "PBEsol": -0.56}, {"member": "bare RuAl(110)", "note": "1s of O in EtCOOH, bonded to C, and to Al and Ru of the surface; counted from free EtCOOH's O bonded to C; its sort is unchecked against measurements", "RPBE": -2.0, "PBEsol": -1.78}]}, {"quantity": "C 1s binding energy from the Fermi level, in eV", "methods_and_checks": ["Plane-wave PAW DFT in VASP 6.6.1, as the difference of total energies with and without a core hole, corrected on a surface for the hole's periodic images. Each functional takes the same structure, which r²SCAN+rVV10 in our DFT code relaxed, mostly from a learned potential's proposal. Each element's binding energies are tied to one measured line, so the functionals' agreement on their size shows little, and it's their changes between members that test them. The runs have a frozen core, and on our test molecules r²SCAN's 2p shifts of Al, Si, P and S were on average 6 to 7% larger than all-electron PySCF's, by up to 0.6 eV, and some metals' were off by as large a share or more. A small shift whose initial- and final-state parts nearly cancel can be off by a larger one. A member with unlike atoms of an element gives the sort that its note names. Unless the quantity names an element, that atom can be of another element from one member to the next, as the one that binds comes first. Outside metals each face has its own zero, its vacuum level, so a change of binding energy between faces includes that of their potentials, and spectra wouldn't show it as it stands. Members can differ in their site and coverage, and their own records have the known errors."], "members": [{"member": "bare C54-TiSi₂(001)", "note": "1s of C in EtCOOH, bonded to 2 O and C, and to Si of the surface; its sort is unchecked against measurements", "r²SCAN": 287.22, "RPBE": 287.13, "PBEsol": 287.27}, {"member": "bare CoSi₂(111), ending in a Si–Co–Si trilayer", "note": "1s of C in EtCOOH, bonded to 2 O and C; its sort is unchecked against measurements", "r²SCAN": 287.64, "RPBE": 287.41, "PBEsol": 287.56}, {"member": "bare NiSi(010), in the setting Pnma, whose b is the shortest axis", "note": "1s of C in EtCOOH, bonded to 2 O and C, and to Si of the surface; its sort is unchecked against measurements", "r²SCAN": 286.68, "RPBE": 286.64, "PBEsol": 286.77}, {"member": "bare NiAl(110)", "note": "1s of C in EtCOOH, bonded to 2 O and C; its sort is unchecked against measurements", "r²SCAN": 287.79, "RPBE": 287.53, "PBEsol": 287.68}, {"member": "bare RuAl(110)", "note": "1s of C in EtCOOH, bonded to 2 O and C, and to Ru of the surface; its sort is unchecked against measurements", "r²SCAN": 286.64, "RPBE": 286.61, "PBEsol": 286.78}], "agreement": {"margin": 0.1, "all methods": {"on_each_member's_sign": {"agree": 5, "disagree": 0}, "on_each_pair's_order": {"agree": 9, "disagree": 0, "too_close_to_tell": 1}}, "RPBE against r²SCAN": {"on_each_member's_sign": {"agree": 5, "disagree": 0}, "on_each_pair's_order": {"agree": 9, "disagree": 0, "too_close_to_tell": 1}, "mean_difference": -0.13, "mean_absolute_difference_as_percent_of_the_mean_size": 0.0, "mean_absolute_difference_in_changes_between_members_as_percent_of_their_mean_size": 19.9}, "PBEsol against r²SCAN": {"on_each_member's_sign": {"agree": 5, "disagree": 0}, "on_each_pair's_order": {"agree": 9, "disagree": 0, "too_close_to_tell": 1}, "mean_difference": 0.018, "mean_absolute_difference_as_percent_of_the_mean_size": 0.0, "mean_absolute_difference_in_changes_between_members_as_percent_of_their_mean_size": 20.6}}}, {"quantity": "shift from free EtCOOH's C bonded to 2 O and C, in eV", "methods_and_checks": ["Plane-wave PAW DFT in VASP 6.6.1, as the difference of total energies with and without a core hole, corrected on a surface for the hole's periodic images. Each functional takes the same structure, which r²SCAN+rVV10 in our DFT code relaxed, mostly from a learned potential's proposal. Each element's binding energies are tied to one measured line, so the functionals' agreement on their size shows little, and it's their changes between members that test them. The runs have a frozen core, and on our test molecules r²SCAN's 2p shifts of Al, Si, P and S were on average 6 to 7% larger than all-electron PySCF's, by up to 0.6 eV, and some metals' were off by as large a share or more. A small shift whose initial- and final-state parts nearly cancel can be off by a larger one. A member with unlike atoms of an element gives the sort that its note names. Unless the quantity names an element, that atom can be of another element from one member to the next, as the one that binds comes first. Outside metals each face has its own zero, its vacuum level, so a change of binding energy between faces includes that of their potentials, and spectra wouldn't show it as it stands. Members can differ in their site and coverage, and their own records have the known errors."], "members": [{"member": "bare C54-TiSi₂(001)", "note": "1s of C in EtCOOH, bonded to 2 O and C, and to Si of the surface; counted from free EtCOOH's C bonded to 2 O and C; its sort is unchecked against measurements", "r²SCAN": -3.98, "RPBE": -3.89, "PBEsol": -3.76}, {"member": "bare CoSi₂(111), ending in a Si–Co–Si trilayer", "note": "1s of C in EtCOOH, bonded to 2 O and C; counted from free EtCOOH's C bonded to 2 O and C; its sort is unchecked against measurements", "r²SCAN": -2.03, "PBEsol": -2.11}, {"member": "bare NiSi(010), in the setting Pnma, whose b is the shortest axis", "note": "1s of C in EtCOOH, bonded to 2 O and C, and to Si of the surface; counted from free EtCOOH's C bonded to 2 O and C; its sort is unchecked against measurements", "r²SCAN": -3.56, "RPBE": -3.5, "PBEsol": -3.37}, {"member": "bare NiAl(110)", "note": "1s of C in EtCOOH, bonded to 2 O and C; counted from free EtCOOH's C bonded to 2 O and C; its sort is unchecked against measurements", "r²SCAN": -2.36, "RPBE": -2.53, "PBEsol": -2.38}, {"member": "bare RuAl(110)", "note": "1s of C in EtCOOH, bonded to 2 O and C, and to Ru of the surface; counted from free EtCOOH's C bonded to 2 O and C; its sort is unchecked against measurements", "r²SCAN": -3.58, "RPBE": -3.48, "PBEsol": -3.3}]}, {"quantity": "shift from free EtCOOH's O bonded to H and C, in eV", "methods_and_checks": ["Plane-wave PAW DFT in VASP 6.6.1, as the difference of total energies with and without a core hole, corrected on a surface for the hole's periodic images. Each functional takes the same structure, which r²SCAN+rVV10 in our DFT code relaxed, mostly from a learned potential's proposal. Each element's binding energies are tied to one measured line, so the functionals' agreement on their size shows little, and it's their changes between members that test them. The runs have a frozen core, and on our test molecules r²SCAN's 2p shifts of Al, Si, P and S were on average 6 to 7% larger than all-electron PySCF's, by up to 0.6 eV, and some metals' were off by as large a share or more. A small shift whose initial- and final-state parts nearly cancel can be off by a larger one. A member with unlike atoms of an element gives the sort that its note names. Unless the quantity names an element, that atom can be of another element from one member to the next, as the one that binds comes first. Outside metals each face has its own zero, its vacuum level, so a change of binding energy between faces includes that of their potentials, and spectra wouldn't show it as it stands. Members can differ in their site and coverage, and their own records have the known errors."], "members": [{"member": "bare C54-TiSi₂(001)", "note": "1s of O in EtCOOH, bonded to H and C, and to Ti of the surface; counted from free EtCOOH's O bonded to H and C; its sort is unchecked against measurements", "r²SCAN": -2.39, "RPBE": -2.47, "PBEsol": -2.32}, {"member": "bare CoSi₂(111), ending in a Si–Co–Si trilayer", "note": "1s of O in EtCOOH, bonded to H and C; counted from free EtCOOH's O bonded to H and C; its sort is unchecked against measurements", "r²SCAN": -1.27, "RPBE": -1.48, "PBEsol": -1.41}, {"member": "bare NiSi(010), in the setting Pnma, whose b is the shortest axis", "note": "1s of O in EtCOOH, bonded to H and C, and to Ni of the surface; counted from free EtCOOH's O bonded to H and C; its sort is unchecked against measurements", "r²SCAN": -2.95, "RPBE": -3.01, "PBEsol": -2.85}, {"member": "bare NiAl(110)", "note": "1s of O in EtCOOH, bonded to H and C; counted from free EtCOOH's O bonded to H and C; its sort is unchecked against measurements", "r²SCAN": -1.49, "RPBE": -1.7, "PBEsol": -1.59}, {"member": "bare RuAl(110)", "note": "1s of O in EtCOOH, bonded to H and C, and to Ru of the surface; counted from free EtCOOH's O bonded to H and C; its sort is unchecked against measurements", "r²SCAN": -2.07, "RPBE": -2.13, "PBEsol": -1.93}], "agreement": {"margin": 0.1, "all methods": {"on_each_member's_sign": {"agree": 5, "disagree": 0}, "on_each_pair's_order": {"agree": 10, "disagree": 0}}, "RPBE against r²SCAN": {"on_each_member's_sign": {"agree": 5, "disagree": 0}, "on_each_pair's_order": {"agree": 10, "disagree": 0}, "mean_difference": -0.124, "mean_absolute_difference_as_percent_of_the_mean_size": 6.1, "mean_absolute_difference_in_changes_between_members_as_percent_of_their_mean_size": 10.6}, "PBEsol against r²SCAN": {"on_each_member's_sign": {"agree": 5, "disagree": 0}, "on_each_pair's_order": {"agree": 10, "disagree": 0}, "mean_difference": 0.014, "mean_absolute_difference_as_percent_of_the_mean_size": 5.4, "mean_absolute_difference_in_changes_between_members_as_percent_of_their_mean_size": 17.8}}}, {"quantity": "shift from free EtCOOH's C bonded to 2 H and 2 C, in eV", "methods_and_checks": ["Plane-wave PAW DFT in VASP 6.6.1, as the difference of total energies with and without a core hole, corrected on a surface for the hole's periodic images. Each functional takes the same structure, which r²SCAN+rVV10 in our DFT code relaxed, mostly from a learned potential's proposal. Each element's binding energies are tied to one measured line, so the functionals' agreement on their size shows little, and it's their changes between members that test them. The runs have a frozen core, and on our test molecules r²SCAN's 2p shifts of Al, Si, P and S were on average 6 to 7% larger than all-electron PySCF's, by up to 0.6 eV, and some metals' were off by as large a share or more. A small shift whose initial- and final-state parts nearly cancel can be off by a larger one. A member with unlike atoms of an element gives the sort that its note names. Unless the quantity names an element, that atom can be of another element from one member to the next, as the one that binds comes first. Outside metals each face has its own zero, its vacuum level, so a change of binding energy between faces includes that of their potentials, and spectra wouldn't show it as it stands. Members can differ in their site and coverage, and their own records have the known errors."], "members": [{"member": "bare C54-TiSi₂(001)", "note": "1s of C in EtCOOH, bonded to 2 H and 2 C; counted from free EtCOOH's C bonded to 2 H and 2 C; its sort is unchecked against measurements", "r²SCAN": -1.97, "RPBE": -2.0, "PBEsol": -1.92}, {"member": "bare CoSi₂(111), ending in a Si–Co–Si trilayer", "note": "1s of C in EtCOOH, bonded to 2 H and 2 C; counted from free EtCOOH's C bonded to 2 H and 2 C; its own record has a doubt; its sort is unchecked against measurements. With a hole in every cell the work function is under 2 eV, so the species probably draws too many electrons.", "r²SCAN": -0.01, "RPBE": -0.18, "PBEsol": -0.16}, {"member": "bare NiSi(010), in the setting Pnma, whose b is the shortest axis", "note": "1s of C in EtCOOH, bonded to 2 H and 2 C; counted from free EtCOOH's C bonded to 2 H and 2 C; its sort is unchecked against measurements", "RPBE": -2.02}, {"member": "bare NiAl(110)", "note": "1s of C in EtCOOH, bonded to 2 H and 2 C; counted from free EtCOOH's C bonded to 2 H and 2 C; its own record has a doubt; its sort is unchecked against measurements. With a hole in every cell the work function is under 2 eV, so the species probably draws too many electrons.", "r²SCAN": -0.21, "RPBE": -0.37, "PBEsol": -0.31}, {"member": "bare RuAl(110)", "note": "1s of C in EtCOOH, bonded to 2 H and 2 C; counted from free EtCOOH's C bonded to 2 H and 2 C; its sort is unchecked against measurements", "r²SCAN": -1.6, "RPBE": -1.65, "PBEsol": -1.53}]}, {"quantity": "shift from free EtCOOH's C bonded to 3 H and C, in eV", "methods_and_checks": ["Plane-wave PAW DFT in VASP 6.6.1, as the difference of total energies with and without a core hole, corrected on a surface for the hole's periodic images. Each functional takes the same structure, which r²SCAN+rVV10 in our DFT code relaxed, mostly from a learned potential's proposal. Each element's binding energies are tied to one measured line, so the functionals' agreement on their size shows little, and it's their changes between members that test them. The runs have a frozen core, and on our test molecules r²SCAN's 2p shifts of Al, Si, P and S were on average 6 to 7% larger than all-electron PySCF's, by up to 0.6 eV, and some metals' were off by as large a share or more. A small shift whose initial- and final-state parts nearly cancel can be off by a larger one. A member with unlike atoms of an element gives the sort that its note names. Unless the quantity names an element, that atom can be of another element from one member to the next, as the one that binds comes first. Outside metals each face has its own zero, its vacuum level, so a change of binding energy between faces includes that of their potentials, and spectra wouldn't show it as it stands. Members can differ in their site and coverage, and their own records have the known errors."], "members": [{"member": "bare C54-TiSi₂(001)", "note": "1s of C in EtCOOH, bonded to 3 H and C; counted from free EtCOOH's C bonded to 3 H and C; its sort is unchecked against measurements", "r²SCAN": -1.78, "RPBE": -1.84, "PBEsol": -1.78}, {"member": "bare CoSi₂(111), ending in a Si–Co–Si trilayer", "note": "1s of C in EtCOOH, bonded to 3 H and C; counted from free EtCOOH's C bonded to 3 H and C; its own record has a doubt; its sort is unchecked against measurements. With a hole in every cell the work function is under 2 eV, so the species probably draws too many electrons.", "r²SCAN": 0.03, "RPBE": -0.06, "PBEsol": -0.04}, {"member": "bare NiSi(010), in the setting Pnma, whose b is the shortest axis", "note": "1s of C in EtCOOH, bonded to 3 H and C; counted from free EtCOOH's C bonded to 3 H and C; its sort is unchecked against measurements", "r²SCAN": -1.81, "RPBE": -1.87, "PBEsol": -1.83}, {"member": "bare NiAl(110)", "note": "1s of C in EtCOOH, bonded to 3 H and C; counted from free EtCOOH's C bonded to 3 H and C; its own record has a doubt; its sort is unchecked against measurements. With a hole in every cell the work function is under 2 eV, so the species probably draws too many electrons.", "r²SCAN": 0.06, "RPBE": -0.19, "PBEsol": -0.09}, {"member": "bare RuAl(110)", "note": "1s of C in EtCOOH, bonded to 3 H and C; counted from free EtCOOH's C bonded to 3 H and C; its sort is unchecked against measurements", "r²SCAN": -1.56, "RPBE": -1.64, "PBEsol": -1.56}], "agreement": {"margin": 0.1, "all methods": {"on_each_member's_sign": {"agree": 3, "disagree": 0, "too_close_to_tell": 2}, "on_each_pair's_order": {"agree": 8, "disagree": 0, "too_close_to_tell": 2}}, "RPBE against r²SCAN": {"on_each_member's_sign": {"agree": 3, "disagree": 0, "too_close_to_tell": 2}, "on_each_pair's_order": {"agree": 8, "disagree": 0, "too_close_to_tell": 2}, "mean_difference": -0.108, "mean_absolute_difference_as_percent_of_the_mean_size": 10.3, "mean_absolute_difference_in_changes_between_members_as_percent_of_their_mean_size": 7.4}, "PBEsol against r²SCAN": {"on_each_member's_sign": {"agree": 3, "disagree": 0, "too_close_to_tell": 2}, "on_each_pair's_order": {"agree": 8, "disagree": 0, "too_close_to_tell": 2}, "mean_difference": -0.048, "mean_absolute_difference_as_percent_of_the_mean_size": 4.6, "mean_absolute_difference_in_changes_between_members_as_percent_of_their_mean_size": 6.7}}}, {"quantity": "shift from the substrate's own line, of a surface atom that the species has changed, in eV", "methods_and_checks": ["Plane-wave PAW DFT in VASP 6.6.1, as the difference of total energies with and without a core hole, corrected on a surface for the hole's periodic images. Each functional takes the same structure, which r²SCAN+rVV10 in our DFT code relaxed, mostly from a learned potential's proposal. Each element's binding energies are tied to one measured line, so the functionals' agreement on their size shows little, and it's their changes between members that test them. The runs have a frozen core, and on our test molecules r²SCAN's 2p shifts of Al, Si, P and S were on average 6 to 7% larger than all-electron PySCF's, by up to 0.6 eV, and some metals' were off by as large a share or more. A small shift whose initial- and final-state parts nearly cancel can be off by a larger one. A member with unlike atoms of an element gives the sort that its note names. Unless the quantity names an element, that atom can be of another element from one member to the next, as the one that binds comes first. Outside metals each face has its own zero, its vacuum level, so a change of binding energy between faces includes that of their potentials, and spectra wouldn't show it as it stands. Members can differ in their site and coverage, and their own records have the known errors."], "members": [{"member": "bare C54-TiSi₂(001)", "note": "2p3/2 of surface Ti bonded to 8 Si, and to O of the species; its sort is unchecked against measurements", "r²SCAN": 0.55, "RPBE": 0.51, "PBEsol": 0.52}, {"member": "bare CoSi₂(111), ending in a Si–Co–Si trilayer", "note": "2p3/2 of surface Si bonded to 3 Co and 3 Si, and to O of the species; its sort is unchecked against measurements", "r²SCAN": 0.34, "RPBE": 0.3, "PBEsol": 0.3}, {"member": "bare NiSi(010), in the setting Pnma, whose b is the shortest axis", "note": "2p3/2 of surface Ni bonded to 4 Si, and to O of the species; its sort is unchecked against measurements", "r²SCAN": -0.91, "RPBE": -0.9, "PBEsol": -0.89}, {"member": "bare NiAl(110)", "note": "2p3/2 of surface Al bonded to 6 Ni and 2 Al, and to O of the species; its sort is unchecked against measurements", "r²SCAN": 0.5, "RPBE": 0.49, "PBEsol": 0.48}, {"member": "bare RuAl(110)", "note": "3d5/2 of surface Ru bonded to 6 Al and 4 Ru, and to C and O of the species; its sort is unchecked against measurements", "r²SCAN": 0.49, "RPBE": 0.46, "PBEsol": 0.45}], "agreement": {"margin": 0.1, "all methods": {"on_each_member's_sign": {"agree": 5, "disagree": 0}, "on_each_pair's_order": {"agree": 7, "disagree": 0, "too_close_to_tell": 3}}, "RPBE against r²SCAN": {"on_each_member's_sign": {"agree": 5, "disagree": 0}, "on_each_pair's_order": {"agree": 7, "disagree": 0, "too_close_to_tell": 3}, "mean_difference": -0.022, "mean_absolute_difference_as_percent_of_the_mean_size": 4.7, "mean_absolute_difference_in_changes_between_members_as_percent_of_their_mean_size": 4.2}, "PBEsol against r²SCAN": {"on_each_member's_sign": {"agree": 5, "disagree": 0}, "on_each_pair's_order": {"agree": 7, "disagree": 0, "too_close_to_tell": 3}, "mean_difference": -0.022, "mean_absolute_difference_as_percent_of_the_mean_size": 5.4, "mean_absolute_difference_in_changes_between_members_as_percent_of_their_mean_size": 4.5}}}]}